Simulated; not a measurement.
{"formula": "MgGeN2", "space_group": "Pna2_1", "property": "point defect", "of": {"defect": "O on N's site", "site": ["N", "4a", 0.0598, 0.6066, 0.3673]}, "method": {"name": "HSE06 supercell at one k-point, with the atoms held where r²SCAN left them after a search in PBEsol, and corrected for its size", "program": "VASP 6.6.1, with our DFT code for the band gap and the permittivities, and pydefect 0.10.1 for the correction", "known_error": "Twenty donors' levels were 0.13 eV from measured ones on average, but the eight deeper than 0.1 eV were 0.3 off and the worst 1.2."}, "notes": ["Charges from +1 to −1 were calculated, in a supercell of 64 atoms whose images lie 10.0 Å apart. There, at one mean-value k-point, away from Γ, VASP relaxed eleven defect structures with PBEsol, and then, with r²SCAN, the best at each charge that the defect held. A relaxation stops, often at its first step in the second functional, once it is predicted to gain under 4 meV more in the first or 8 meV in the second, and that gain is counted. One that runs out of steps may have up to 50 meV left. The size correction (after Kumagai and Oba) uses a static permittivity of 8.0 to 9.4 by axis. Of two sites it is on the one that is lowest at a charge of +1, by 0.05 eV in PBEsol. Its other charges were started only there, and on another site its levels may differ.", "Only the nearest neighbours are listed, so longer bonds may be left out.", "The remaining notes are on the crystal's structure and ground state.", "The gap in r²SCAN is typically 20 to 30% too narrow, by our tests."], "caution": "Some of these results are doubtful; see the notes after them.", "values": {"host_band_gap_eV": 4.14, "stable_charges": null, "transition_levels": [{"charges": "+1/-1", "above_valence_band_eV": null, "below_conduction_band_eV": null}]}, "structure": {"cell": {"a": 5.497, "b": 6.606, "c": 5.171}, "sites": [["Mg", "4a", 0.0849, 0.1234, 0], ["Ge", "4a", 0.0736, 0.6258, 0.0078], ["N", "4a", 0.0598, 0.6066, 0.3673], ["N", "4a", 0.1006, 0.1439, 0.406]], "relaxed_in": "r²SCAN", "starting_structure": "a calculated one from the Materials Project"}, "ground_state": {"method": "r²SCAN", "program": "our DFT code", "energy_above_hull_meV_per_atom": 0, "magnetic_order": "none"}, "notes_on_the_results": {"notes": ["VASP then ran HSE06 on four of the defect's structures and on the perfect cell, with the atoms held. Those are the states that were stable in r²SCAN or might become so, and the hybrid hasn't tested any other charge. The valence-band top is the perfect cell's highest level, moved by r²SCAN's step from its k-point to the true top, and the gap of 4.1 eV is HSE06's by our DFT code.", "As the Fermi level rises through the gap, the defect's charge seems to go from +1 to −1. (+1/−1) isn't settled: at a charge of 0, the study in r²SCAN, with self-interaction taken out, traps its electron, and the hybrid binds it less than that study does, and by under 0.6 eV if at all, on a structure from that study. Whatever that state's energy, the charges +1 and −1 cross 3.79 eV above the valence-band top and 0.35 eV below the conduction-band bottom, so the donor level is at least that deep. The charge of −1 may not be stable at all, since the state at a charge of 0 may lie lower.", "Counting from the valence-band top, the study from r²SCAN's energies, in the same gap, has (+1/0) at 3.53 eV; (0/−1) unsettled at 3.97 eV. That study's energy at a charge of 0 isn't plain r²SCAN's, whose self-interaction tends to spread a carrier. The trapped electron's energy is taken from its orbital, as calculated in the same structure without that carrier. Not all of that study's levels are settled.", "At a charge of +1, it has 2 Ge at 1.94 Å and 2 Mg at 2.09 Å, where N had 2 Ge at 1.86 Å and 2 Mg at 2.07 Å. At a charge of −1, it has 1 Ge at 1.78 Å and 2 Mg at 1.89 to 1.95 Å, where N had 2 Ge at 1.86 Å and 2 Mg at 2.07 Å, and lies 1.1 Å off the site.", "With self-interaction taken out, the study in r²SCAN traps an electron 0.61 eV from the conduction-band bottom, at a charge of 0. Methods can differ by half an eV or more on such a carrier, even on one structure.", "These further numbers aren't settled. A state at a charge of 0 isn't counted, since a carrier is bound less than in r²SCAN with its self-interaction taken out. If it is counted, then by HSE06's own states, at +1, 0 and −1, the metastable (+1/0) lies 0.10 eV below the conduction-band bottom.", "HSE06 often makes so wide a gap too narrow, by a few tenths of an eV or, in the widest, by over 2 eV, so levels may lie further from one edge or both than is given, and one just inside the true gap may be missed.", "The remaining notes are on the crystal's structure and ground state.", "An estimate puts this formula's other structure higher. It rests on a stored DFT result in our DFT code's r²SCAN+rVV10, shifted by a fit to the scale of our DFT code's r²SCAN. Only the shift depends on a structure that a learned potential relaxed."]}, "run_times": {"this_property": ["Our DFT code, r²SCAN single point (16 atoms, 54 k-points): 16 s on 4 vCPUs (AMD EPYC).", "Our DFT code, HSE06 single point with band energies (16 atoms, 36 k-points, bands at 1 k-point): 32 s on 16 vCPUs (Intel Xeon).", "Our DFT code, r²SCAN single point with band energies (16 atoms, 108 k-points, bands at 4 k-points): 24 s on 4 vCPUs (AMD EPYC).", "Our DFT code, r²SCAN DFPT Γ-point phonons, permittivity and Born charges with their ground state (16 atoms, 54 k-points, 54-point k-mesh for the density and further k-points of its own for the field's response): 37 s on 16 vCPUs (AMD EPYC).", "pydefect, finite-size charge corrections, 15 runs: 2 to 3 s each on 4 vCPUs, summing to 31 s.", "Its runs, timed or not, include those on the perfect crystal, and the semilocal search for the defect's structures."]}}